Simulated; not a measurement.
{"formula": "YScMn2Si2", "space_group": "P4mm", "property": "magnetic ground state among collinear orders", "method": {"name": "r²SCAN", "program": "dft", "known_error": "On metals of V to Ni other than oxides and halides in our tests, it told rightly whether a magnet has a net moment or is an antiferromagnet in 82 of 96, made strong magnets' net moments 14% too large on average, and gave moments to 13 of 22 that have no magnetic order. Its competing phases and elements may have used any of our builds. Put on one zero, their energies agreed within 0.13 meV per atom in nine of ten, but about one magnetic run in fifty ended in another state."}, "notes": ["The moments are spins alone, and a site's is that within a sphere whose radius is about 0.4 of its atom's shortest bond.", "Plain r²SCAN's moments in the antiferromagnetic metals that we tested were about right where the measured ones are large, but 1 to 2 μB too high where those are about 2 μB or less. Plain r²SCAN also gives moments, small or large, to many metals that have no magnetic order.", "r²SCAN's large moments on Mn made several metals' volumes over 5% too large in our tests."], "caution": "Some of these results are doubtful; see the notes after them.", "values": {"magnetic_order": "antiferromagnetic", "kind_of_order_is_decided_in_this_method": true, "net_moment_μB_per_formula_unit": 0.0, "site_moments_μB": {"Mn": [3.44, -3.44]}, "list_of_orders": [{"order": "the ground state's order (spins opposed in all of the Mn–Mn pairs at 2.78 Å and none at 7.01 Å)", "energy_meV_per_magnetic_atom": -137}, {"order": "spins opposed in all of the Mn–Mn pairs at 2.78 Å and all at 7.01 Å", "energy_meV_per_magnetic_atom": -105}, {"order": "spins opposed in half of the Mn–Mn pairs at 2.78 Å and none at 7.01 Å", "energy_meV_per_magnetic_atom": -65}, {"order": "spins opposed in none of the Mn–Mn pairs at 2.78 Å and all at 7.01 Å", "energy_meV_per_magnetic_atom": -12.9}, {"order": "parallel spins", "energy_meV_per_magnetic_atom": 0}]}, "structure": {"cell": {"a": 3.932, "c": 7.008}, "sites": [["Y", "1a", 0, 0, 0], ["Sc", "1b", 0.5, 0.5, 0.3105], ["Mn", "2c", 0.5, 0, 0.6439], ["Si", "1a", 0, 0, 0.4182], ["Si", "1b", 0.5, 0.5, 0.8716]], "relaxed_in": "r²SCAN", "starting_structure": "a calculated one from the Open Quantum Materials Database"}, "ground_state": {"method": "r²SCAN", "program": "dft", "energy_above_hull_meV_per_atom": 33}, "notes_on_the_results": {"notes": ["By their coarse meshes of k-points, the list's energies can be several meV off.", "Spins are opposed in all of the Mn–Mn pairs at 2.78 Å and in none at 3.93 Å. The spins form alternating (100) layers, 2.0 Å apart.", "This is the lowest state found from 22 collinear starts. The list's distances and energies, per Mn, are from rougher runs with fewer k-points, on one structure close to the final one. With the two compared states relaxed and with the full k-points, this state lies 123 meV per Mn below parallel spins. The list leaves out further states, from +4.2 up."]}}